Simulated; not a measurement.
{"formula": "Zr4InGe7", "space_group": "I-4m2", "property": "relaxed structure and formation energy", "method": {"name": "r²SCAN", "program": "dft", "known_error": "On alloys and other crystals with few anions or none in our tests, it missed measured formation enthalpies by 0.05 eV per atom and volumes by 1.5% on average. Its competing phases and elements may have used any of our builds. Put on one zero, their energies agreed within 0.13 meV per atom in nine of ten, but about one magnetic run in fifty ended in another state."}, "notes": ["A learned potential took the relaxation's first steps, and DFT finished it. No distortion of lower symmetry was looked for, except any that an order of spins or orbitals brings, so the crystal may be unstable against one.", "The hull is built from a list of measured and predicted phases of these elements, in the same method. Most of those were relaxed by a learned potential and then loosely by DFT, which in a few left the potential's cell as it was.", "In our tests the cohesive energies of 22 transition metals missed by 0.4 eV per atom on average, and a compound carries its elements' errors in proportion.", "The states at the Fermi level are averaged over about 0.1 eV.", "A label such as Zr1 counts that element's sites, in the structure's order.", "Our list of phases has no other structure of this formula, so none was compared."], "structure": {"cell": {"a": 3.839, "c": 30.437}, "sites": [["Zr", "4e", 0, 0, 0.1787], ["Zr", "4f", 0, 0.5, 0.0768], ["In", "2a", 0, 0, 0], ["Ge", "2b", 0, 0, 0.5], ["Ge", "2c", 0, 0.5, 0.25], ["Ge", "2d", 0, 0.5, 0.75], ["Ge", "4e", 0, 0, 0.3452], ["Ge", "4f", 0, 0.5, 0.5953]], "relaxed_in": "r²SCAN", "before_relaxation": {"source": "a calculated one, made by putting other elements into a structure from the Materials Project or the Crystallography Open Database and relaxing it with the learned potential PET-OMat", "space_group": "I-4m2", "cell": {"a": 3.892, "c": 30.181}, "sites": [["Zr", "4e", 0, 0, 0.1783], ["Zr", "4f", 0, 0.5, 0.0781], ["In", "2a", 0, 0, 0], ["Ge", "2b", 0, 0, 0.5], ["Ge", "2c", 0, 0.5, 0.25], ["Ge", "2d", 0, 0.5, 0.75], ["Ge", "4e", 0, 0, 0.3438], ["Ge", "4f", 0, 0.5, 0.5952]]}}, "values": {"formation_energy_eV_per_atom": -0.594, "energy_above_hull_meV_per_atom": 21, "cohesive_energy_eV_per_atom": 4.95, "band_gap_eV": 0.0, "states_at_fermi_level_per_eV_per_atom": 0.23, "unenhanced_sommerfeld_coefficient_mJ_per_K2_per_mol_of_atoms": 0.54, "density_g_per_cm3": 7.32, "volume_Å3_per_atom": 18.69, "magnetic_order": "none", "dimensions_of_bonding": 3, "is_polar": false, "nearest_neighbours_Å": {"Ge–Ge": 2.64, "In–Ge": 2.71, "Zr–Ge": 2.77}, "neighbours": {"Zr1": "10 Ge (4 at 2.81, 4 at 2.90 and 2 at 3.18 Å) and 2 Zr at 3.65 Å", "Zr2": "8 Ge (4 at 2.77, 2 at 3.02 and 2 at 3.05 Å), 2 In at 3.02 Å and 2 Zr at 3.65 Å", "In": "4 Ge at 2.71 Å and 4 Zr at 3.02 Å", "Ge1": "4 In at 2.71 Å and 4 Zr at 3.02 Å", "Ge2 and Ge3": "4 Ge at 2.71 Å and 4 Zr at 2.90 Å", "Ge4": "2 Ge at 2.64 Å and 6 Zr (4 at 2.81 and 2 at 3.05 Å)", "Ge5": "2 Ge at 2.64 Å and 6 Zr (4 at 2.77 and 2 at 3.18 Å)"}, "shortest_distances_of_other_pairs_Å": {"In–In": 3.84}, "lowest_mixture_of_other_formulas": [{"formula": "ZrGe2", "space_group": "Cmcm", "share_of_atoms": 0.75, "formation_energy_eV_per_atom": -0.625, "structure_is_from": "the Materials Project"}, {"formula": "ZrGe", "space_group": "Pnma", "share_of_atoms": 0.167, "formation_energy_eV_per_atom": -0.875, "structure_is_from": "the Materials Project"}, {"formula": "In", "share_of_atoms": 0.083}], "energy_above_that_mixture_meV_per_atom": 21}, "notes_on_the_results": {"notes": ["The formation energy is relative to ω-Zr (lower in r²SCAN than its usual form), tetragonal In and diamond Ge.", "No lower state came from starting with parallel spins."]}, "run_times": {"relaxation_and_ground_state": ["r²SCAN single point, 5 runs (12 atoms): from 9 s (243 k-points, light settings) to 20 s (243 k-points, spin-polarised, light settings) on 4 vCPUs, summing to 76 s.", "r²SCAN relaxation (12 atoms, 200 k-points, 6 steps): 25 s on 4 vCPUs (AMD EPYC).", "r²SCAN single point with band energies (12 atoms, 200 k-points, bands at 119 k-points): 28 s on 4 vCPUs (AMD EPYC 9R45).", "Together these used 8.6 vCPU-minutes."]}}